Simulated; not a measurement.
{"formula": "RbSr2US5", "space_group": "Immm", "property": "band gap", "method": {"name": "HSE06, without phonons or spin–orbit coupling", "program": "dft", "known_error": "We have no test on such magnets, and in our tests on four magnetic dioxides of actinides HSE06 missed the measured gap by 0.3 eV on average."}, "notes": ["Whether the gap is direct is judged in the zone of the magnetic cell, which is twice as large as the crystal's primitive cell and folds its bands.", "Spin–orbit coupling, which is left out, splits a partly filled f shell, and may change this gap markedly.", "The remaining notes are on the crystal's structure and ground state.", "A partly filled 5f shell has several states in r²SCAN, and a calculation can end in one that is up to 0.1 eV per atom above the lowest, with another gap and another ranking of the magnetic orders.", "The ground state's moments on uranium are the spins alone, without the orbital moments that spin–orbit coupling brings. The real moments on uranium, and their order, may be quite different, or they may vanish.", "r²SCAN puts the filled 5f levels of uranium too high and the empty ones too low, so the real gap may be much wider than r²SCAN's.", "r²SCAN+rVV10 can choose the wrong magnetic order, or give one to a crystal that really has none."], "values": {"band_gap_eV": 2.06, "gap_type": "indirect", "least_direct_gap_eV": 2.09, "band_gap_with_spin_orbit_eV": null}, "structure": {"cell": {"a": 5.09, "b": 7.396, "c": 14.142}, "sites": [["Rb", "2a", 0, 0, 0], ["Sr", "4j", 0.5, 0, 0.2892], ["U", "2c", 0.5, 0.5, 0], ["S", "2d", 0.5, 0, 0.5], ["S", "8l", 0, 0.2351, 0.3634]], "relaxed_in": "r²SCAN+rVV10", "starting_structure": "a calculated one from the Alexandria database"}, "ground_state": {"method": "r²SCAN+rVV10", "program": "dft", "energy_above_hull_meV_per_atom": 55, "band_gap_eV": 1.26, "band_gap_with_spin_orbit_eV": 0.93, "magnetic_order": "antiferromagnetic"}, "notes_on_the_results": {"notes": ["HSE06 with spin–orbit coupling isn't set up here for magnets. The change that the coupling makes in r²SCAN+rVV10 would leave a gap of 1.73 eV, but what it does to this partly filled shell there needn't hold in HSE06."]}, "run_times": {"this_property": ["HSE06 single point with band energies (18 atoms, 18 k-points, bands at 6 k-points, spin-polarised): 8.2 min on 16 vCPUs (Intel Xeon).", "HSE06 single point with band energies (18 atoms, 18 k-points, bands at 6 k-points, spin-polarised): 4.9 min on 32 vCPUs (Intel Xeon).", "PBEsol+U single point, 2 runs (18 atoms, 5 k-points, spin-polarised): 14 to 39 s each on 4 vCPUs (Intel Xeon).", "PBEsol+U search for the lowest filling of the orbitals (18 atoms, 5 k-points, spin-polarised, light settings): 2.4 min on 4 vCPUs (Intel Xeon).", "Together these used 5.0 vCPU-hours."]}}